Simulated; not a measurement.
{"material": "perovskite BaTiO₃, as a (110) film at 0% biaxial strain", "wanted": "its permittivity, soft modes and gap, as a capacitor's dielectric", "series": ["perovskite ATiO₃, as a (110) film at 0% biaxial strain: A changes", "perovskite BaTiO₃, as a (hkl) film at 0% biaxial strain: the film's plane changes", "perovskite BaTiO₃, as a (110) film under biaxial strain: the strain changes", "perovskite BaMO₃, as a (110) film at 0% biaxial strain: M changes"], "method": "Plane-wave PAW DFT in VASP 6.6.1 (a patched build, r10), at 0 K and without spin, in a neutral periodic cell, Ba₄Ti₄O₁₂. It has a cutoff of 600 eV, mostly the GW potentials, a correction for Pulay stress, and 16 k-points, moved a quarter of a step off Γ. The learned potential PET-MAD searched for distortions from 34 shaken starts, in 2 orientations, and PBEsol relaxed its lowest 3 minima and went on from the lowest. Each functional relaxed the atoms and the lattice itself, and went on downhill wherever a vibration at Γ was unstable, alone or with a strain, whose stiffness was taken from the learned potential. So only distortions with this cell's period were tried. The film is a bulk cell with no surfaces, which can stretch and shear out of its plane. Its strain is counted from the stress-free cell's lattice in the same functional, made cubic at its own volume, and is positive in tension. Force constants are by central differences: along all 57 directions in PBEsol, and along the soft and polar ones (8 in r²SCAN+rVV10 and 8 in the LDA) in the others, with PBEsol's between the rest. Optical permittivities and Born charges are by perturbation theory, which VASP doesn't have for meta-GGAs. So each permittivity that is labelled r²SCAN+rVV10 has that functional's structure and forces, but PBEsol's optical part and Born charges on that structure. For fields of 1 MV/cm, the atoms are relaxed at fixed strain under the field's forces on their zero-field Born charges, with the symmetry that the field leaves. Gaps are on a finer mesh through Γ. A hybrid's is for the r²SCAN+rVV10 structure, as PBEsol's gap there plus the hybrid's change from it on a coarse mesh. The dielectric-dependent hybrid is PBE0 with its share of exact exchange set to 1 over PBEsol's mean optical permittivity there.", "definitions": "Permittivities are relative and at fixed strain, for one domain with classical ions at 0 K, and have no part from moving walls, hopping defects or carriers. a, b and c are the conventional axes of the ideal perovskite structure, as this cell deforms them. Where it shears them, values along a, b and c are along the three perpendicular directions that lie nearest to them. A mean is a third of the trace. A numerical range is for every force constant being 0.1 eV/Å² stiffer or softer, and a permittivity is given as over a value where a direction that carries a dipole is too flat to resolve. The permittivity between two fields is the change in electric displacement over the change in field, each applied to the relaxed cell. An axis's soft mode is the lowest transverse vibration that gives at least a tenth of the ions' permittivity along it, or else the one that gives most. Where several give about a tenth, a slight change in the forces can change which that is. Even with no strain, a film's plane can split equal vibrations, and so their share. Vibrations within 5 per cm of each other count as one. A negative frequency is an imaginary one. A polar distortion is one that allows a polarisation which the ions on their ideal sites wouldn't, and may be only a dopant's off-centring. Shifts are from the nearest ideal sites, less the anions' mean shift. Their polarisation has no part from the electrons, and includes that of the atoms that move around a dopant or vacancy, which isn't ferroelectricity. Space groups hold within 0.012 Å, and coordinations are Hoppe's effective ones. A cell's framework is the bonds of the cations on Ti's sites, up to 1.3 times each one's mean length. The cell counts as its phase while it keeps most of the ideal framework's bonds, gains few others, and keeps roughly its shape, so it may be tilted, distorted, or rebuilt around a dopant.", "known_errors": ["Against measurements, where the first method is judged by marks that were set beforehand. In these checks alone, a cell with any polar distortion counts as having a 1/ε of 0, since none of the measured crystals is ferroelectric.", "1/ε of titanates and KTaO₃ at room temperature, in r²SCAN+rVV10, PBEsol and the LDA: 5 values are off by a mean 46%, 61% and 32%, or with signs −43%, −61% and −12% (mark 20%). That misses. Scored again afterwards, with each polar cell's own permittivity: 5 values are off by a mean 36%, 42% and 32%, or with signs −33%, −41% and −12%.", "1/ε of rutile, titanates and BaZrO₃ under 50 K, in r²SCAN+rVV10, PBEsol and the LDA: 6 values are off by a mean 32%, 49% and 31%, or with signs −27%, −49% and −2.7% (mark 20%). That misses.", "1/ε between undoped oxides or their axes, in r²SCAN+rVV10, PBEsol and the LDA: 20 changes are off by 23%, 24% and 26% of their mean size (mark 50%); the sign is right in 20, 20 and 20 of 20 (mark 80%). That passes. Scored again afterwards, with each polar cell's own permittivity: 20 changes are off by 24%, 26% and 26% of their mean size; the sign is right in 20, 19 and 20 of 20.", "Whether a crystal, alloy or strained film is ferroelectric when cold, in r²SCAN+rVV10, PBEsol and the LDA: it's right in 17, 15 and 17 of 19 (mark 80%). That passes.", "Anatase's soft mode under strain, with no measurement on strained rutile, in r²SCAN+rVV10, PBEsol and the LDA: 3 changes are off by 113%, 121% and 62% of their mean size (mark 50%); the sign is right in 3, 3 and 3 of 3 (mark 100%). That misses.", "SrTiO₃'s permittivity between ±1 MV/cm at room temperature, from a fit that is probably extrapolated, and which of two directions in rutile a field lowers more, in r²SCAN+rVV10, PBEsol and the LDA: 1 value is off by 39%, 54% and 17%, or with signs 39%, 54% and 17% (mark 30%); the sign is right in 1, 1 and 1 of 1 (mark 100%). That misses.", "Undoped oxides' soft modes at room temperature, in r²SCAN+rVV10, PBEsol and the LDA: 11 values are off by a mean 17%, 27% and 15%, or with signs −14%, −27% and −9% (mark 15%). That misses.", "Lattice constants from rutile to RuO₂, IrO₂ and SnO₂, in r²SCAN+rVV10, PBEsol and the LDA: 6 changes are off by 10%, 17% and 16% of their mean size (mark 20%); the sign is right in 6, 6 and 6 of 6 (mark 100%). That passes.", "Undoped oxides' lattice constants at room temperature, in r²SCAN+rVV10, PBEsol and the LDA: 12 values are off by a mean 0.2%, 0.3% and 1.2%, or with signs −0.2%, −0.3% and −1.2% (mark 0.5%). That passes.", "Undoped oxides' optical permittivity, which for the first method is PBEsol's on its structure, in r²SCAN+rVV10, PBEsol and the LDA: 7 values are off by a mean 15%, 16% and 15%, or with signs 15%, 16% and 15% (mark 10%). That misses.", "Undoped oxides' gaps, mostly optical ones, in HSE06, the dielectric-dependent hybrid, r²SCAN+rVV10, PBEsol and the LDA: 18 values are off by a mean 8%, 6%, 29%, 42% and 40%, or with signs −2.6%, 3.0%, −29%, −42% and −40% (mark 10%); 11 changes are off by 38%, 20%, 38%, 48% and 43% of their mean size (mark 50%); the sign is right in 10, 11, 10, 9 and 10 of 11 (mark 80%). That passes.", "A ferroelectric cell's permittivity is that of one frozen domain. So a dopant or strain that makes it more polar can lower it here, and yet raise it at room temperature, by bringing the Curie point nearer. No such permittivity has a check against measurements.", "A finer k-mesh moved a soft mode's force constant by up to 0.1 eV/Å² in rutile, anatase and SrTiO₃, which is about 3% of a permittivity of 100, and 30% of one of 1,000. Equivalent axes can differ by as much. Four cases were repeated whole on finer meshes, which moved their gaps by under 1%.", "In the first 63 repeats in Quantum ESPRESSO, with other potentials, PBEsol's 1/ε differed by a median 3%. Soft crystals differed more: KTaO₃'s permittivity was about 330 here and 2,500 there, and BaO's 109 and 75.", "The learned potential slightly favours polar forms. Of the first 135 cells that were searched again from another seed, two ended lower, by 1 and 4 meV per formula unit. "], "doubts": ["Some of these results are doubtful; see the notes after them."], "static_permittivity_normal_to_the_film": {"r²SCAN+rVV10": 37.8, "PBEsol": 43.9, "LDA": 68.4}, "static_permittivity_along_a_b_c": {"r²SCAN+rVV10": [47.6, 47.6, 48.8], "PBEsol": [54.5, 54.5, 56.2], "LDA": [85.3, 85.3, 87.1]}, "mean_static_permittivity": {"r²SCAN+rVV10": 48.0, "PBEsol": 55.1, "LDA": 85.9}, "principal_static_permittivities": {"r²SCAN+rVV10": [28.5, 57.5, 58.1], "PBEsol": [33.7, 65.2, 66.3], "LDA": [51.9, 102, 104]}, "optical_permittivity_along_a_b_c": {"PBEsol on the r²SCAN+rVV10 structure": [5.9, 5.9, 5.91], "PBEsol": [5.97, 5.97, 5.98], "LDA": [6.24, 6.24, 6.24]}, "normal to the film": {"static_permittivity's_numerical_range": {"r²SCAN+rVV10": [37.2, 38.4], "PBEsol": [43.1, 44.7], "LDA": [66.7, 70.3]}, "permittivity_between_fields_of_±1_MV_per_cm": {"r²SCAN+rVV10": 38.0, "PBEsol": 44.8, "LDA": 326}, "polarisation_gained_in_each_field_uC_per_cm2": {"r²SCAN+rVV10": [3.53, 3.02], "PBEsol": [4.31, 3.45], "LDA": [52.53, 5.0]}, "energy_stored_in_each_field_J_per_cm3": {"r²SCAN+rVV10": [1.8, 1.47], "PBEsol": [2.26, 1.66], "LDA": [3.77, 2.35]}}, "soft_mode_along_a_b_c_per_cm": {"r²SCAN+rVV10": [175, 175, 176], "PBEsol": [163, 163, 164], "LDA": [160, 160, 160]}, "its_share_of_the_ions'_permittivity": {"r²SCAN+rVV10": [0.22, 0.22, 0.23], "PBEsol": [0.29, 0.29, 0.29], "LDA": [0.72, 0.72, 0.75]}, "the_cell's_lowest_and_highest_optical_vibration_per_cm": {"PBEsol": [100, 767]}, "gap_eV": {"r²SCAN+rVV10": 2.76, "PBEsol": 2.32, "LDA": 2.13, "HSE06": 3.87, "dielectric-dependent hybrid": 3.89}, "dielectric-dependent_hybrid's_share_of_exact_exchange": 0.169, "space_group": {"r²SCAN+rVV10": "R3m, with a polar distortion", "PBEsol": "R3m, with a polar distortion", "LDA": "R3m, with a polar distortion"}, "a_b_c_A": {"r²SCAN+rVV10": [4.008, 4.008, 4.006], "PBEsol": [3.992, 3.992, 3.99], "LDA": [3.949, 3.949, 3.948]}, "angles_deg": {"r²SCAN+rVV10": [90.2, 90.2, 89.9], "PBEsol": [90.1, 90.1, 89.9], "LDA": [90.1, 90.1, 90.0]}, "volume_per_formula_unit_A3": {"r²SCAN+rVV10": 64.36, "PBEsol": 63.6, "LDA": 61.56}, "mean_polar_shift_of_Ti_along_a_b_c_A": {"r²SCAN+rVV10": [-0.108, -0.108, 0.106], "PBEsol": [-0.103, -0.103, 0.101], "LDA": [-0.077, -0.077, 0.077]}, "polarisation_of_the_ions'_shifts_by_formal_charges_uC_per_cm2": {"r²SCAN+rVV10": 23.6, "PBEsol": 22.8, "LDA": 17.7}, "mean_angle_at_the_anions_that_join_octahedra_deg": {"r²SCAN+rVV10": 172.2, "PBEsol": 172.4, "LDA": 174.1}, "as_a_film": {"normal_along_a_b_c": [0.71, 0.71, 0.0], "mean_stress_in_the_plane_GPa": {"r²SCAN+rVV10": 0.3, "PBEsol": 0.2, "LDA": 0.1}, "energy_over_the_stress-free_cell_meV_per_formula_unit": {"r²SCAN+rVV10": 0.0, "PBEsol": -0.1, "LDA": -0.3}}, "what_explains_them_in_r²SCAN+rVV10": {"by_element": {"Ba": {"mean_bond_A": 2.831, "shortest_bond_A": 2.77, "coordination": 11.9, "largest_shift_A": 0.1, "mean_PBEsol_born_charge_along_a_b_c_e": [2.79, 2.79, 2.79]}, "Ti": {"mean_bond_A": 1.952, "shortest_bond_A": 1.878, "coordination": 5.1, "largest_shift_A": 0.19, "mean_PBEsol_born_charge_along_a_b_c_e": [6.15, 6.15, 6.18]}, "O": {"largest_shift_A": 0.03, "mean_PBEsol_born_charge_along_a_b_c_e": [-2.98, -2.98, -2.99]}}, "framework's_bonds": {"ideal": 24, "lost": 0, "new": 0}, "valence_edge": {"over_the_mean_potential_at_the_oxygen_cores_eV": 122.04, "elements'_shares": {"O": 0.99}}, "conduction_edge": {"over_the_mean_potential_at_the_oxygen_cores_eV": 124.8, "elements'_shares": {"Ti": 0.89, "O": 0.1}}}, "changes": {"from": "perovskite BaTiO₃, stress-free", "1000 over the mean static permittivity": {"r²SCAN+rVV10": 0.3, "PBEsol": 0.3, "LDA": 0.4, "methods_agree_on_the_sign": "too close to tell"}, "the gap, in eV": {"r²SCAN+rVV10": 0.01, "PBEsol": 0.0, "LDA": 0.0, "HSE06": 0.0, "dielectric-dependent hybrid": 0.01, "methods_agree_on_the_sign": "too close to tell"}}, "r²SCAN+rVV10_structure": {"cell_A": [[4.011, 4.011, -0.022], [4.006, -4.006, 0.0], [0.0, 0.0, -8.011]], "fractional_positions": {"Ba": "0.9938 0.0000 0.4970; 0.9938 0.0000 0.9970; 0.4938 0.5000 0.4970; 0.4938 0.5000 0.9970", "Ti": "0.9813 0.5000 0.7408; 0.9813 0.5000 0.2408; 0.4813 0.0000 0.7408; 0.4813 0.0000 0.2408", "O": "0.0056 0.5000 0.5068; 0.0056 0.5000 0.0068; 0.2596 0.2458 0.7527; 0.5056 0.0000 0.5068; 0.2596 0.2458 0.2527; 0.5056 0.0000 0.0068; 0.2596 0.7542 0.7527; 0.2596 0.7542 0.2527; 0.7596 0.2542 0.7527; 0.7596 0.7458 0.7527; 0.7596 0.2542 0.2527; 0.7596 0.7458 0.2527"}}, "notes_on_the_results": {"doubts": ["In the LDA a field of 1 MV/cm seems to switch the cell to another polarisation or form, which may even lie slightly lower, so the permittivity between the fields includes that jump, and may not be reversible.", "In r²SCAN+rVV10, PBEsol and the LDA the cell is polar, so its permittivity may be a frozen ferroelectric's, and far from that at room temperature."]}, "run_times": ["a search with the learned potential PET-MAD, 2 runs (20 atoms): 81 to 110 s each on 16 vCPUs (AMD EPYC).", "PBEsol relaxation in VASP, 8 runs (20 atoms): 166 to 922 s each on 16 vCPUs (AMD EPYC, Intel Xeon).", "PBEsol forces on displaced atoms in VASP, 4 runs (20 atoms): 701 to 845 s each on 16 vCPUs (AMD EPYC).", "r²SCAN+rVV10 relaxation in VASP, 2 runs (20 atoms): 542 to 628 s each on 16 vCPUs (AMD EPYC).", "PBEsol permittivity and Born charges by perturbation theory in VASP, 3 runs (20 atoms): 663 to 1,120 s each on 16 vCPUs (AMD EPYC, Intel Xeon).", "r²SCAN+rVV10 forces on displaced atoms in VASP, 4 runs (20 atoms): 716 to 1,061 s each on 16 vCPUs (AMD EPYC, Intel Xeon).", "r²SCAN+rVV10 relaxation under constant forces in VASP, 2 runs (20 atoms): 824 to 1,064 s each on 16 vCPUs (AMD EPYC).", "r²SCAN+rVV10 levels on a fine mesh in VASP (20 atoms): 311 s on 16 vCPUs (AMD EPYC).", "PBEsol relaxation under constant forces in VASP, 2 runs (20 atoms): 232 to 277 s each on 16 vCPUs (AMD EPYC).", "PBEsol levels on a fine mesh in VASP, 3 runs (20 atoms): 169 to 291 s each on 16 vCPUs (AMD EPYC).", "LDA relaxation in VASP, 2 runs (20 atoms): 174 to 343 s each on 16 vCPUs (AMD EPYC, Intel Xeon).", "LDA forces on displaced atoms in VASP, 2 runs (20 atoms): 451 to 547 s each on 16 vCPUs (AMD EPYC).", "LDA permittivity and Born charges by perturbation theory in VASP (20 atoms): 616 s on 16 vCPUs (AMD EPYC).", "LDA relaxation under constant forces in VASP, 2 runs (20 atoms): 228 to 705 s each on 16 vCPUs (AMD EPYC).", "LDA levels on a fine mesh in VASP (20 atoms): 181 s on 16 vCPUs (AMD EPYC).", "HSE06 single point in VASP, 2 runs (20 atoms): 296 to 410 s each on 32 vCPUs (AMD EPYC).", "dielectric-dependent hybrid single point in VASP (20 atoms): 211 s on 32 vCPUs (AMD EPYC)."]}